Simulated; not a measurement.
{"formula": "Sn6SiO8", "space_group": "F-43m", "property": "point defect", "of": {"defect": "O vacancy", "site": ["O", "16e", 0.8964, 0.8964, 0.8964]}, "method": {"name": "r²SCAN supercell at one k-point, searched from several starting structures in PBEsol, corrected for its size, and set against HSE06's band edges", "program": "VASP 6.6.1, with our DFT code for the band edges and the permittivity, and pydefect 0.10.1 for the correction", "known_error": "Seven anion vacancies' levels were 0.6 eV from measured ones on average; formation energies were 0.5 eV off for Schottky and Frenkel pairs, nearly all in halides, and a like calculation of neutral oxygen vacancies was 0.8 eV off."}, "notes": ["The remaining notes are on the crystal's structure and ground state.", "The gap in r²SCAN is typically 20 to 30% too narrow, by our tests."], "caution": "Some of these results are doubtful; see the notes after them.", "values": {"host_band_gap_eV": 2.2, "stable_charges": [2, 1, 0, -2], "further_charges_may_be_stable": true, "transition_levels": [{"charges": "+2/+1", "above_valence_band_eV": 0.68, "below_conduction_band_eV": 1.52}, {"charges": "+1/0", "above_valence_band_eV": 0.79, "below_conduction_band_eV": 1.41}, {"charges": "0/-2", "above_valence_band_eV": 1.94, "below_conduction_band_eV": 0.27}], "formation_energy_with_fermi_level_at_valence_band_top_eV": {"+2": -0.55, "+1": 0.13, "0": 0.92, "-1": 2.86, "-2": 4.79}, "formation_energy_with_fermi_level_in_mid_gap_eV": 0.92, "growth_for_these_energies": {"favours_the_defect": "most", "chemical_potentials_from_elements_at_0_K_eV": {"O": -2.8}, "in_equilibrium_with": ["the phases into which the crystal would decompose, in its place", "elemental Sn", "solid SiO₂ from the Materials Project"]}, "unpaired_electrons": {"+2": 0, "+1": 1, "0": 0, "-2": 0}, "capture_of_a_carrier": {"charge_before": 1, "captures": "electron", "zero_phonon_line_eV": 1.41, "relaxation_energy_eV": 0.35, "mean_phonon_energy_meV": 54, "huang_rhys_factor": null, "classical_barrier_to_nonradiative_capture_eV": 0.79, "emission_peak_if_radiative_eV": 1.06, "emission_width_at_300_K_eV": 0.37}}, "structure": {"cell": {"a": 10.358}, "sites": [["Sn", "24f", 0.2411, 0, 0], ["Si", "4c", 0.25, 0.25, 0.25], ["O", "16e", 0.1579, 0.1579, 0.1579], ["O", "16e", 0.8964, 0.8964, 0.8964]], "relaxed_in": "r²SCAN", "starting_structure": "a calculated one from the Open Quantum Materials Database"}, "ground_state": {"method": "r²SCAN", "program": "our DFT code", "energy_above_hull_meV_per_atom": 54, "magnetic_order": "none"}, "notes_on_the_results": {"notes": ["The perfect crystal gains by a distortion that a defect or a carrier set off in another calculation, so it is probably unstable at 0 K, and these numbers are for the undistorted form.", "Charges from +2 to −2 were calculated, in a supercell of 60 atoms whose images lie 10.4 Å apart. There, at one mean-value k-point, away from Γ, VASP relaxed 15 defect structures with PBEsol, and then, with r²SCAN, the best at each charge that the defect held. A relaxation stops, often at its first step in the second functional, once it is predicted to gain under 4 meV more in the first or 8 meV in the second, and that gain is counted. One that runs out of steps may have up to 50 meV left. The size correction (after Kumagai and Oba) uses a static permittivity of 14.3. Of two sites it is on the one that is lowest at a charge of +2, by 1.40 eV in PBEsol. Its other charges were started only there, and on another site its levels may differ.", "Aligned by the mean electrostatic potential, HSE06's valence-band top lies 0.27 eV below r²SCAN's, and its conduction-band bottom 0.19 eV above r²SCAN's, whose gap is 1.74 eV with the supercell's settings. These values leave out spin–orbit coupling, which hardly changes the ground state's gap. Unless it is said below, a deep level stays put while those edges move, so its depth changes by that edge's shift.", "The level (0/−2) takes more than one electron at once, but there the charge −1 lies 0.01 eV higher, so near that a negative U isn't shown.", "At a charge of +2, its 3 nearest Sn (at first 2.08 Å away) move about 0.4 Å outwards. At a charge of +1, with one unpaired electron and 57% of the atoms' spin on three Sn, its 3 nearest Sn (at first 2.08 Å away) move by up to 0.2 Å inwards. At a charge of 0, its 3 nearest Sn (at first 2.08 Å away) move by up to 0.3 Å inwards. At a charge of −2, one Sn atom nearby moves 1.3 Å towards the site, and then has 1 O at 2.23 Å.", "These energies put the crystal 54 meV per atom above its competing phases of other formulas, so it is taken as level with them, which narrows the chemical potentials' range or fixes them.", "At a charge of +1 the defect can capture an electron from the conduction-band bottom, which frees 1.41 eV. The atoms then move, by 9.0 amu^½ Å in mass-weighted distance, and give 0.35 eV to phonons, so the emission peaks at 1.06 eV. Of that relaxation, 0.21 eV is the correction for the cell's size, mostly for the ions' polarisation beyond it. The motion and its forces are only those within the cell. By the forces that set off that motion, the phonons' mean energy is 54 meV, and so the Huang–Rhys factor is 6.5. That makes the band 0.32 eV wide at half its height in the cold, and 0.37 eV at 300 K. The two states' parabolas cross 0.79 eV up, which is the classical barrier to capture without light. Any error in HSE06's gap passes into these energies. Stiff modes rule the phonons' mean energy, and far softer ones the atoms' motion, so that Huang–Rhys factor can't be trusted. In our tests in GaN, this method's emission peaks were 0.15 to 0.9 eV too low.", "That near the conduction-band bottom, and at so high a charge, (0/−2) may not lie in the gap at all, given the error of the correction for the cell's size.", "O₂ is taken as no richer than at 1000 K and 1 bar, and all else is at 0 K. With the Fermi level less than 0.28 eV above the valence-band top its energy is below zero, so it would form until it had pushed the Fermi level back. No growth is in equilibrium with so unstable a crystal. Its own atoms' chemical potentials are on average 0.05 eV higher than those that are used, and one element's may be several times that, which would shift the formation energies, but not the levels.", "The charge +1 is stable by only 0.06 eV, which is within this method's error, so it may not be stable at all. Only the nearest neighbours are listed, so longer bonds may be left out.", "The remaining notes are on the crystal's structure and ground state.", "Another structure of this formula, a measured one (COD 9010609) in space group P6_3mc, lies 9 meV per atom below the crystal."]}, "run_times": {"this_property": ["Our DFT code, r²SCAN single point (15 atoms, 4×4×4 k-mesh): 11 s on 4 vCPUs (AMD EPYC).", "Our DFT code, HSE06 single point (15 atoms, 4×4×4 k-mesh): 22 s on 16 vCPUs (AMD EPYC).", "Our DFT code, r²SCAN single point with band energies (15 atoms, 4×4×4 k-mesh, bands at 4 k-points): 11 s on 4 vCPUs (AMD EPYC).", "Our DFT code, r²SCAN DFPT Γ-point phonons, permittivity and Born charges with their ground state (15 atoms, 4×4×4 k-mesh, further k-points of its own for the field's response): 47 s on 16 vCPUs (AMD EPYC).", "pydefect, finite-size charge corrections, 16 runs: 2 s each on 4 vCPUs, summing to 32 s.", "Its runs, timed or not, include those on the perfect crystal, and any on an element, but not those behind its hull of competing phases."]}}